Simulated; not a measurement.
{"formula": "K3Na3MgCl8", "space_group": "R-3m", "property": "electric field gradients and quadrupole couplings", "method": {"name": "r²SCAN+rVV10", "program": "dft", "known_error": "In our tests on 74 crystals, 83 quadrupole couplings of various elements lay typically 10% from the measured ones, and within 25% four times in five, though small ones can be far off."}, "notes": ["The gradients are for atoms at rest. Vzz is the tensor's principal value of largest size. A coupling is the size of eQVzz/h, for the isotope's tabulated quadrupole moment Q (Stone, IAEA, INDC(NDS)-0833, 2021). A site's number counts its element's sites in the structure's order.", "The remaining notes are on the crystal's structure and ground state.", "The gap of a halide in r²SCAN+rVV10 is typically 25 to 35% too narrow, by our tests."], "structure": {"cell": {"a": 8.043, "c": 21.244}, "sites": [["K", "9d", 0.5, 0, 0.5], ["Na", "9e", 0.5, 0, 0], ["Mg", "3a", 0, 0, 0], ["Cl", "6c", 0, 0, 0.2603], ["Cl", "18h", 0.1512, 0.8488, 0.067]], "relaxed_in": "r²SCAN+rVV10", "starting_structure": "a calculated one from the Alexandria database"}, "values": {"sites": {"K": {"Vzz_1e21_V_per_m2": -1.94, "asymmetry": 0.22, "isotope": "39K", "quadrupole_coupling_size_MHz": 2.83, "highest_NQR_line_MHz": 1.43}, "Na": {"Vzz_1e21_V_per_m2": 0.39, "asymmetry": 0.26, "isotope": "23Na", "quadrupole_coupling_size_MHz": 0.985, "highest_NQR_line_MHz": 0.498}, "Mg": {"Vzz_1e21_V_per_m2": 0.151, "asymmetry": 0.0, "isotope": "25Mg", "quadrupole_coupling_size_MHz": 0.724, "highest_NQR_line_MHz": 0.217}, "Cl1": {"Vzz_1e21_V_per_m2": 0.69, "asymmetry": 0.0, "Vzz_axis": "along c", "isotope": "35Cl", "quadrupole_coupling_size_MHz": 1.37, "highest_NQR_line_MHz": 0.684}, "Cl2": {"Vzz_1e21_V_per_m2": 3.31, "asymmetry": 0.21, "Vzz_axis": "towards a neighbouring Mg", "isotope": "35Cl", "quadrupole_coupling_size_MHz": 6.55, "highest_NQR_line_MHz": 3.3}}}, "ground_state": {"method": "r²SCAN+rVV10", "program": "dft", "energy_above_hull_meV_per_atom": 35, "magnetic_order": "none"}, "notes_on_the_results": {"notes": ["By Löwdin's projections, Cl1's p orbital along the axis of Vzz holds 1.93 electrons, and the two across it 1.93 each on average; Cl2's p orbital along the axis of Vzz holds 1.91 electrons, and the two across it 1.94 each on average. These counts move charge from anions to cations, so they compare only between sites with like neighbours, and to about 0.03 electron. In our tests an imbalance of under 0.2 electron followed the gradient poorly."]}, "run_times": {"this_property": ["r²SCAN+rVV10 single point with electric field gradients (15 atoms, 100 k-points): 24 s on 4 vCPUs (Intel Xeon).", "r²SCAN+rVV10 single point (15 atoms, 100 k-points): 32 s on 4 vCPUs (Intel Xeon).", "Together these used 3.7 vCPU-minutes."]}}